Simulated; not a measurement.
{"formula": "Ca3BN3", "space_group": "P4/mmm", "property": "phonon spectrum", "method": {"name": "harmonic phonons by finite displacements in r²SCAN", "program": "The DFT code for the forces and phonopy 4.13 for the interpolation, with our own scripts for the force constants and sums", "known_error": "In our tests of r²SCAN on insulators without moments, the highest optical frequency at Γ, without any longitudinal shift, was typically 1.3% from the measured one (91 crystals) and the entropy at 298 K 1.2% (62), with nine in ten within about 6 and 4%, but one soft polar mode was 30% too low."}, "notes": ["The force constants are from frozen waves at 10 distinct wavevectors, on a superlattice that is at least 14 Å across.", "The LO–TO splitting is from Born charges and ε∞ found by perturbation theory with r²SCAN.", "The optical frequencies at Γ are without the shift of the longitudinal modes.", "The sums over the modes are given whether or not the crystal survives to each temperature, and leave out anharmonicity and thermal expansion.", "An instability between the calculated wavevectors could be missed, as could a weak one to a uniform strain.", "The Debye temperature is that of a Debye spectrum with the same mean frequency, and can lie far from the usual one, which rests on the sound waves.", "The dispersion's lines are in the reciprocal axes of the conventional cell, and run from Γ up to the wave that doubles the primitive cell. A point with * is interpolated, which is least sure for the lowest branches, and can make a real mode imaginary. At ζ = 0 the longitudinal modes have their shift for that direction."], "values": {"has_imaginary_modes": false, "highest_frequency_cm-1": 1774, "optical_frequencies_at_gamma_cm-1": [109, 109, 177, 177, 182, 240, 240, 260, 260, 265, 265, 292, 318, 539, 609, 609, 1039, 1723], "highest_longitudinal_frequency_at_gamma_cm-1": 1774, "frequencies_at_zone_boundary_cm-1": {"Z": [25, 25, 100, 100, 130, 168, 180, 180, 240, 240, 262, 262, 264, 264, 277, 357, 610, 610, 638, 1039, 1774], "M": [137, 150, 185, 185, 198, 236, 236, 261, 261, 270, 300, 300, 319, 319, 382, 382, 479, 619, 619, 1034, 1664], "X": [137, 163, 165, 166, 176, 190, 227, 241, 249, 267, 280, 284, 303, 344, 379, 465, 525, 609, 624, 1036, 1674], "R": [155, 161, 168, 169, 175, 181, 205, 239, 246, 251, 267, 312, 327, 328, 398, 461, 519, 609, 629, 1036, 1674], "A": [162, 178, 191, 191, 195, 229, 229, 241, 264, 264, 300, 300, 316, 316, 384, 384, 494, 620, 620, 1033, 1665]}, "dispersion_cm-1": {"(ζ, 0, 0)": {"ζ = 0": [0, 0, 0, 109, 109, 177, 177, 182, 240, 260, 260, 261, 265, 292, 318, 460, 539, 609, 622, 1039, 1723], "ζ = 1/8*": [35, 52, 93, 117, 133, 181, 191, 201, 243, 260, 262, 269, 277, 293, 320, 465, 538, 609, 623, 1039, 1715], "ζ = 1/4*": [79, 101, 136, 148, 174, 187, 222, 226, 251, 256, 257, 264, 307, 316, 333, 473, 534, 609, 624, 1037, 1695], "ζ = 3/8*": [124, 141, 146, 154, 186, 219, 223, 246, 246, 252, 263, 273, 316, 337, 361, 471, 528, 609, 625, 1036, 1679], "ζ = 1/2": [137, 163, 165, 166, 176, 190, 227, 241, 249, 267, 280, 284, 303, 344, 379, 465, 525, 609, 624, 1036, 1674]}, "(ζ, ζ, 0)": {"ζ = 0": [0, 0, 0, 109, 109, 177, 177, 182, 240, 260, 260, 261, 265, 292, 318, 460, 539, 609, 622, 1039, 1723], "ζ = 1/8*": [51, 81, 122, 136, 142, 195, 195, 205, 263, 266, 271, 274, 278, 294, 318, 460, 536, 611, 622, 1038, 1707], "ζ = 1/4": [105, 138, 142, 191, 204, 208, 216, 238, 255, 284, 290, 292, 312, 313, 320, 446, 520, 614, 621, 1036, 1681], "ζ = 3/8*": [132, 150, 172, 189, 202, 224, 248, 251, 255, 279, 295, 303, 311, 320, 366, 408, 494, 618, 620, 1035, 1667], "ζ = 1/2": [137, 150, 185, 185, 198, 236, 236, 261, 261, 270, 300, 300, 319, 319, 382, 382, 479, 619, 619, 1034, 1664]}, "(0, 0, ζ)": {"ζ = 0": [0, 0, 0, 109, 109, 177, 177, 222, 240, 240, 260, 260, 265, 265, 308, 318, 609, 609, 640, 1039, 1774], "ζ = 1/8*": [10, 10, 40, 108, 108, 177, 177, 217, 240, 240, 260, 260, 265, 265, 296, 332, 609, 609, 640, 1039, 1774], "ζ = 1/4*": [19, 19, 78, 104, 104, 179, 179, 203, 240, 240, 261, 261, 265, 265, 284, 345, 609, 609, 639, 1039, 1774], "ζ = 3/8*": [24, 24, 101, 101, 112, 180, 180, 183, 240, 240, 261, 261, 264, 264, 279, 354, 610, 610, 638, 1039, 1774], "ζ = 1/2": [25, 25, 100, 100, 130, 168, 180, 180, 240, 240, 262, 262, 264, 264, 277, 357, 610, 610, 638, 1039, 1774]}}, "density_of_states": {"bin_width_cm-1": 100, "percent_of_modes": [2, 24, 32, 14, 5, 4, 10, 0, 0, 0, 5, 0, 0, 0, 0, 0, 4, 1]}, "mean_frequency_cm-1": 400, "mean_frequency_by_element_cm-1": {"Ca": 218, "B": 765, "N": 460}, "debye_temperature_of_the_mean_frequency_K": 767, "widest_gap_cm-1": 625, "branch_groups": [{"branches": 16, "range_cm-1": [0, 473], "kinetic_energy_percent": {"Ca": 55, "N": 39}}, {"branches": 3, "range_cm-1": [479, 640], "kinetic_energy_percent": {"N": 49, "B": 47}}, {"branches": 1, "range_cm-1": [1033, 1039], "kinetic_energy_percent": {"N": 100}}, {"branches": 1, "range_cm-1": [1664, 1774], "kinetic_energy_percent": {"B": 72, "N": 28}}], "zero_point_energy_meV_per_atom": 74.3, "vibrational_free_energy_meV_per_atom": {"50 K": 74, "100 K": 73, "200 K": 65, "298 K": 48, "600 K": -37, "1000 K": -204}, "vibrational_entropy_J_per_K_mol_atoms": {"50 K": 0.7, "100 K": 4.0, "200 K": 12.3, "298 K": 19.3, "600 K": 33.9, "1000 K": 45.8}, "isochoric_heat_capacity_J_per_K_mol_atoms": {"50 K": 2.1, "100 K": 8.2, "200 K": 15.6, "298 K": 18.9, "600 K": 22.5, "1000 K": 23.9}, "isochoric_specific_heat_at_298_K_J_per_g_K": 0.765, "mean_on_site_force_constant_N_per_m": {"Ca": 127, "B": 560, "N": 267}, "rms_displacement_along_one_axis_at_298_K_Å": {"Ca": 0.082, "B": 0.085, "N": 0.092}, "rms_displacement_along_one_axis_at_0_K_Å": {"Ca": 0.047, "B": 0.059, "N": 0.062}, "rms_displacement_by_axis_at_298_K_Å": {"Ca": {"c": 0.084, "perpendicular to c": 0.082}, "B": {"c": 0.093, "perpendicular to c": 0.08}, "N": {"c": 0.091, "perpendicular to c": 0.093}}}, "structure": {"cell": {"a": 3.548, "c": 8.108}, "sites": [["Ca", "1a", 0, 0, 0], ["Ca", "2h", 0.5, 0.5, 0.2771], ["B", "1b", 0, 0, 0.5], ["N", "1c", 0.5, 0.5, 0], ["N", "2g", 0, 0, 0.334]], "relaxed_in": "r²SCAN", "starting_structure": "a measured one from the Crystallography Open Database"}, "ground_state": {"method": "r²SCAN", "program": "dft", "energy_above_hull_meV_per_atom": 0, "magnetic_order": "none"}, "notes_on_the_results": {"notes": ["The zone's boundary is listed only where a wave doubles the cell. The softest mode there has 72% of its kinetic energy on Ca and 28% on N, and moves the atoms mostly perpendicular to c.", "The remaining notes are on the crystal's structure and ground state.", "At its size, the gap in r²SCAN is typically 20 to 40% too narrow, by our tests, and can be under half the real one."]}, "run_times": {"this_property": ["r²SCAN single point (7 atoms, 512 k-points): 9 s on 4 vCPUs (AMD EPYC).", "r²SCAN single point, 23 runs: from 8 s (7 atoms, 512 k-points) to 23 s (14 atoms, 256 k-points) on 16 vCPUs, summing to 5.2 min.", "r²SCAN single point, 25 runs: from 13 s (14 atoms, 256 k-points) to 34 s (28 atoms, 128 k-points) on 16 vCPUs (AMD EPYC), summing to 11 min.", "r²SCAN DFPT permittivity and Born charges with their ground state (7 atoms, 216 k-points, further k-points of its own for the field's response): 22 s on 4 vCPUs (AMD EPYC).", "phonopy, phonon spectrum and thermal properties from given force constants (7 atoms): 2 s on 4 vCPUs (AMD EPYC).", "phonopy, phonon density of states from given force constants (7 atoms): 2 s on 4 vCPUs (AMD EPYC).", "phonopy, phonon dispersion from given force constants (7 atoms): 2 s on 4 vCPUs (AMD EPYC).", "Together these used 4.3 vCPU-hours."]}}